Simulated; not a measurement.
{"step": "cyclo[C(CH3)CH2CH2CH2CH]* → cyclo[C(CH3)CH2CH2CHCH]* + H*", "face": "HfN(100)", "about": "Part of a network of reactions for the thermal atomic layer deposition of HfN on itself. The slab was cut from the crystal at rev-vdW-DF2's lattice (a = 4.529 Å), and is 6.9 Å thick, with its lowest 50% of atoms held and Hf and N outermost. In rev-vdW-DF2 it had the lowest surface energy of 6 endings with the film's own formula, of 6 low-index faces that aren't polar, each in its smallest cell. In rev-vdW-DF2's tests of this slab with Cl, CO and an adatom, a finer k-mesh than the energies' moved an energy of adsorption by up to 0.02 eV (1.1%), a wider cell (where the site was the same) by 0.01 eV (0.6%), and more held layers by 0.07 eV (3.0%), where the percentages are of those energies' mean size. Its low work function can bring the program's warning of density in the vacuum, but 7.5 Å more vacuum moved the energies of NH₃, NH₂ and Br by at most 0.001 eV (0.1% of their binding). Vibrations are taken on a rigid slab, so by the reduced mass the stretch of a bond to one of its N, other than H's, can be a quarter or more too low.", "method": "Plane-wave PAW DFT in our DFT code. rev-vdW-DF2 made the structures and vibrations, from starts that learned potentials proposed, and r²SCAN+rVV10, optB88-vdW and RPBE are single points on those structures. optB88-vdW is close kin to rev-vdW-DF2, so their agreement shows little, and RPBE has no dispersion, so it binds large fragments too weakly. A star marks what is adsorbed. Each fragment is alone in its cell on a clean face, where a film that grows is crowded and rough. Energies are electronic, with no zero-point energy unless they say so. The slab is Hf40N40, with its lowest 40 atoms held, in a cell of 1.03 nm² by 25 Å, with a dipole correction. Its k-mesh is 2×2 shifted for structures and 3×3 for energies, which are extrapolated from a Gaussian smearing of 0.2 eV. Each energy had a search for lower electronic states. rev-vdW-DF2's also tested for a magnet, and the other methods have spin only where it found one. Wavenumbers are with the slab held still, so by the reduced mass the stretch of a bond to one of its atoms is too low, by up to about half where that atom is much the lighter. Reactants and products are each at their lowest found, and apart, from runs that aren't among those timed here. Free molecules and solids were relaxed in rev-vdW-DF2 too, in cells and meshes of their own, and each method has one cutoff for them and the slab. Atoms count as bonded within 1.22 times the sum of their covalent radii plus 0.1 Å, and hollows of different stacking aren't told apart.", "search": "The learned potential PET-MAD began 18 scans and 40 guesses with the bonds half made, and refined the lowest, which it also tried at 24 other places. Another learned potential climbed from 32 copies of the lowest tops. DFT tried 3 of the lowest paths, and a lower one may exist. Moves between sites and conformers are taken to be faster than the step. One calculator jumped between all these structures, which is the likely cause of any warning on its trajectory's energy.", "known_errors": ["Against 15 barriers of small molecules on Ru, Rh, Ir and NiAl, derived from measurements (three are those of functionals that match molecular beams, one of them RPBE), the mean absolute error was 0.41 eV (46% of the mean size) in rev-vdW-DF2, 0.50 (55%) in r²SCAN+rVV10, 0.35 (39%) in optB88-vdW and 0.16 (18%) in RPBE. On average rev-vdW-DF2 put the 7 from the gas 0.56 eV (77%) too low, the 5 splittings on the surface 0.29 eV (31%) too low and the 3 recombinations 0.28 eV (22%) too high. In rev-vdW-DF2, 29 differences between them of over 0.2 eV (0.87 on average) were 58% off, and 86% had the right sign. So rev-vdW-DF2 missed our pass mark (0.2 eV and 25%, with differences under 50% off and 85% right in sign). RPBE met it. Trends between faces are barely tested. No measured case had a halogen, a precursor or a large ligand, or was on Mo or a silicide.", "A random 162 steps were searched again on PET-MAD alone, about three times as hard and from another seed. In rev-vdW-DF2 its top was over 0.1 eV lower (about 14% of a typical barrier) in 24, and that much higher in 11. Only 10 of the lower ones were converged saddles that lead to the products, and those were at most 0.5 eV lower.", "As a test of the program alone, VASP made r²SCAN+rVV10 single points on the same structures for 1099 steps of smaller fragments without spin. Its barriers differed from our DFT code's by a mean 0.004 eV (0.6% of their mean size), and by at most 0.03."], "outcome": "The top is a saddle that was converged on DFT's forces, with a negative curvature along its mode. DFT relaxations from its two sides gave the structures before and after it. Those could stop at 0.05 eV/Å, so either may be a shelf and no true minimum.", "top_above_the_reactants_eV": {"rev-vdW-DF2": 0.82, "r²SCAN+rVV10": 0.91, "optB88-vdW": 0.82, "RPBE": 0.95, "range": "0.13 eV, 15% of their mean size (0.09 eV without RPBE)"}, "top_above_the_free_molecule_eV": {"rev-vdW-DF2": -0.2, "r²SCAN+rVV10": -0.6, "optB88-vdW": -0.42, "RPBE": 1.08, "range": "1.68 eV, 292% of their mean size (0.40 eV without RPBE)", "signs": "differ, but only by RPBE's"}, "reaction_energy_eV": {"rev-vdW-DF2": -0.2, "r²SCAN+rVV10": -0.22, "optB88-vdW": -0.25, "RPBE": -0.14, "range": "0.11 eV, 54% of their mean size (0.05 eV without RPBE)", "signs": "agree"}, "rates": {"about": "By transition-state theory, at kT/h over the highest in free energy of the top and the two sides, with no tunnelling, diffusion or count of equivalent paths. Where two fragments meet, a constant is per site, and is to be multiplied by both coverages. The adsorbate's atoms vibrate harmonically on a rigid slab, with imaginary modes and those under 50 cm⁻¹ raised to that, which understates the entropy of what is loosely bound.", "°C": [200, 300, 400], "forward": {"rev-vdW-DF2_zero_point_change_to_the_top_eV": -0.14, "rev-vdW-DF2_prefactor_over_the_top_at_300_°C_per_s": "7.0e+12", "log10_rate_constant_per_s": {"rev-vdW-DF2": [5.5, 6.9, 7.8], "r²SCAN+rVV10": [4.5, 6.0, 7.1], "optB88-vdW": [5.5, 6.8, 7.8], "RPBE": [4.2, 5.7, 6.9], "range": [1.3, 1.2, 0.9], "range_without_RPBE": [1.0, 0.9, 0.7]}}, "backward": {"rev-vdW-DF2_zero_point_change_to_the_top_eV": -0.02, "rev-vdW-DF2_prefactor_over_the_top_at_300_°C_per_s": "2.4e+12", "log10_rate_constant_per_s": {"rev-vdW-DF2": [1.8, 3.6, 5.0], "r²SCAN+rVV10": [0.5, 2.6, 4.1], "optB88-vdW": [1.2, 3.2, 4.6], "RPBE": [1.1, 3.1, 4.5], "range": [1.3, 1.0, 0.9], "range_without_RPBE": [1.3, 1.0, 0.9]}}, "from_the_gas": {"about": "Of an ideal gas that is trapped at every collision, and then either leaves or takes this step, on 15 sites a nm².", "collisions_per_site_and_s_at_10_Pa": [8900.0, 8100.0, 7500.0], "log10_chance_per_collision": {"rev-vdW-DF2": [-1.4, -2.0, -2.4], "r²SCAN+rVV10": [0.0, 0.0, -0.1], "optB88-vdW": [0.0, -0.3, -0.8], "RPBE": [-15.1, -13.3, -12.0], "range": [15.1, 13.3, 11.9], "range_without_RPBE": [1.4, 2.0, 2.3]}}}, "in_rev-vdW-DF2": {"apart": {"cyclo[C(CH3)CH2CH2CH2CH]*": "C to 1 Hf (×2)", "cyclo[C(CH3)CH2CH2CHCH]*": "C to 1 Hf (×2)", "H*": "H to 1 Hf"}, "along_the_path": {"before": {"eV_against_the_top_on_the_structures_mesh": -0.79, "parting_C8–H9_Å": 1.13, "bonded": "C to 1 Hf (×2)"}, "top": {"eV_against_the_top_on_the_structures_mesh": 0.0, "parting_C8–H9_Å": 1.67, "bonded": "C to 1 Hf (×2); H to 1 Hf"}, "after": {"eV_against_the_top_on_the_structures_mesh": -0.69, "parting_C8–H9_Å": 2.95, "bonded": "C to 1 Hf; H to 1 Hf"}}, "at_the_top": {"bonds_to_the_slab_Å": {"C5–Hf(s)": [2.35], "C6–Hf(s)": [2.62], "H9–Hf(s)": [1.99]}, "own_bonds_Å": {"C1–C5": 1.53, "C5–C6": 1.53, "C6–C8": 1.41, "C8–C11": 1.52, "C5–C14": 1.55, "C11–C14": 1.53}, "bader_charge_e": -1.15, "bader_charges_e": {"C1": 0.01, "C5": -0.32, "C6": -0.26, "C8": -0.01, "C11": 0.05, "C14": 0.03}, "work_function_eV": {"clean": 2.87, "with_it": 3.18}, "d_band_centre_of_the_bonded_atoms_when_clean_eV": 1.44, "largest_move_of_a_slab_atom_Å": 0.22, "wavenumbers_cm-1": "806i 80 90 114 165 202 222 257 269 352 414 514 568 615 690 739 807 821 886 894 906 966 980 1014 1044 1075 1104 1130 1180 1231 1242 1285 1302 1322 1388 1415 1428 1439 1457 2744 2809 2840 2847 2931 2935 2953 2979 3085", "structure_Å": "C1 0.00 0.00 2.87; H2 -0.26 0.32 3.90; H3 0.15 -1.09 2.89; H4 -0.91 0.21 2.26; C5 1.23 0.73 2.33; C6 1.06 2.25 2.37; H7 0.06 2.69 2.57; C8 2.20 2.90 2.87; H9 3.17 3.81 1.87; H10 2.13 3.81 3.46; C11 3.24 1.83 3.19; H12 3.98 1.76 2.35; H13 3.84 2.07 4.09; C14 2.43 0.54 3.30; H15 2.04 0.45 4.34; H16 3.03 -0.36 3.11; Hf(s) 1.62 0.19 0.08; Hf(s) 0.61 3.19 -0.03; Hf(s) 3.65 4.23 -0.02"}}, "notes": ["In RPBE the reactant lies above the free molecule at this structure, so that method's rates here mean little.", "No barrier was sought between the gas and its adsorbed state."], "run_times": ["a search for a fragment's poses with the learned potential PET-MAD (96 atoms): 1,140 s on 16 vCPUs (Intel Xeon).", "a search for a step's saddles with the learned potential PET-MAD (96 atoms): 1,652 s on 16 vCPUs (Intel Xeon).", "rev-vdW-DF2 search for a saddle and its ends in our DFT code, with the learned potential PET-MAD choosing the steps (96 atoms): 2,733 s on 16 vCPUs (Intel Xeon).", "rev-vdW-DF2 relaxation of a slab in our DFT code (80 atoms): 41 s on 16 vCPUs (AMD EPYC).", "rev-vdW-DF2 single point on a slab in our DFT code, with a search for lower electronic states, 3 runs (80 to 96 atoms): 50 to 896 s each on 16 vCPUs (AMD EPYC, Intel Xeon).", "r²SCAN+rVV10 single point on a slab in our DFT code, with a search for lower electronic states, 2 runs (80 to 96 atoms): 185 to 351 s each on 16 vCPUs (AMD EPYC).", "optB88-vdW single point on a slab in our DFT code, with a search for lower electronic states, 2 runs (80 to 96 atoms): 68 to 172 s each on 16 vCPUs (AMD EPYC, Intel Xeon).", "RPBE single point on a slab in our DFT code, with a search for lower electronic states, 2 runs (80 to 96 atoms): 60 to 151 s each on 16 vCPUs (AMD EPYC, Intel Xeon).", "searches for saddles and their ends with a learned potential, and not DFT (96 atoms): 14 s on one shared H100.", "rev-vdW-DF2 force constants of an adsorbate by finite differences in our DFT code, 3 runs (96 atoms): 1,024 to 1,409 s each on 16 vCPUs (Intel Xeon)."]}